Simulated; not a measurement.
{"formula": "CdBeS2", "space_group": "Pna2_1", "property": "point defect", "of": {"defect": "Cd on S's site", "site": ["S", "4a", 0.0502, 0.596, 0.6592]}, "method": {"name": "r²SCAN supercell at one k-point, searched from several starting structures in PBEsol, corrected for its size, and set against HSE06's band edges", "program": "VASP 6.6.1, with our DFT code for the band edges and the permittivity, and pydefect 0.10.1 for the correction"}, "notes": ["The remaining notes are on the crystal's structure and ground state.", "The gap in r²SCAN is typically 20 to 30% too narrow, by our tests."], "caution": "Some of these results are doubtful; see the notes after them.", "structure": {"cell": {"a": 6.443, "b": 7.657, "c": 6.196}, "sites": [["Cd", "4a", 0.0892, 0.1223, 0], ["Be", "4a", 0.0707, 0.6257, 0.0008], ["S", "4a", 0.0502, 0.596, 0.6592], ["S", "4a", 0.1111, 0.1543, 0.5927]], "relaxed_in": "r²SCAN", "starting_structure": "a calculated one from the Alexandria database"}, "values": {"host_band_gap_eV": 3.6, "stable_charges": [2, 1, 0, -1], "further_charges_may_be_stable": true, "transition_levels": [{"charges": "+2/+1", "above_valence_band_eV": 2.16, "below_conduction_band_eV": 1.43}, {"charges": "+1/0", "above_valence_band_eV": 2.54, "below_conduction_band_eV": 1.05}, {"charges": "0/-1", "above_valence_band_eV": 3.19, "below_conduction_band_eV": 0.41}], "formation_energy_with_fermi_level_at_valence_band_top_eV": {"+2": -1.06, "+1": 1.1, "0": 3.65, "-1": 6.83, "-2": 10.54, "-3": 14.63}, "formation_energy_with_fermi_level_in_mid_gap_eV": 2.53, "growth_for_these_energies": {"favours_the_defect": "most", "chemical_potentials_from_elements_at_0_K_eV": {"Cd": 0.0, "S": -1.62}, "in_equilibrium_with": ["the phases into which the crystal would decompose, in its place", "elemental Cd", "solid CdS from the Materials Project"]}, "opposite_growth": {"chemical_potentials_from_elements_at_0_K_eV": {"Cd": -1.62, "S": 0.0}, "in_equilibrium_with": ["the phases into which the crystal would decompose, in its place", "elemental S", "solid CdS from the Materials Project"], "adds_to_formation_energy_eV": 3.24}, "unpaired_electrons": {"+2": 0, "+1": 1, "0": 0, "-1": 1}, "capture_of_a_carrier": {"charge_before": 1, "captures": "hole", "zero_phonon_line_eV": 2.16, "relaxation_energy_eV": 0.6, "mean_phonon_energy_meV": 40, "huang_rhys_factor": null, "classical_barrier_to_nonradiative_capture_eV": 1.01, "emission_peak_if_radiative_eV": 1.56, "emission_width_at_300_K_eV": 0.45}}, "ground_state": {"method": "r²SCAN", "program": "our DFT code", "energy_above_hull_meV_per_atom": 31, "magnetic_order": "none"}, "notes_on_the_results": {"notes": ["Charges from +2 to −4 were calculated, in a supercell of 64 atoms whose images lie 11.8 Å apart. There, at one mean-value k-point, away from Γ, VASP relaxed 25 defect structures with PBEsol, and then, with r²SCAN, the best at each charge that the defect held. A relaxation stops, often at its first step in the second functional, once it is predicted to gain under 4 meV more in the first or 8 meV in the second, and that gain is counted. One that runs out of steps may have up to 50 meV left. The size correction (after Kumagai and Oba) uses a static permittivity of 8.5 to 9.1 by axis. Of two sites it is on the one that is lowest at a charge of −4, by 0.04 eV in PBEsol. Its other charges were started only there, and on another site its levels may differ.", "Aligned by the mean electrostatic potential, HSE06's valence-band top lies 0.41 eV below r²SCAN's, and its conduction-band bottom 0.13 eV above r²SCAN's, whose gap is 3.05 eV with the supercell's settings. Unless it is said below, a deep level stays put while those edges move, so its depth changes by that edge's shift.", "At a charge of −1, with one unpaired electron and 70% of the atoms' spin on two Be and one Cd, it has 2 Be at 2.34 to 2.38 Å and 3 Cd at 2.73 to 3.13 Å, where S had 2 Be at 2.12 Å and 2 Cd at 2.53 Å, and lies 0.6 Å off the site. At a charge of 0, it has 2 Be at 2.38 to 2.56 Å and 2 Cd at 2.74 to 2.86 Å, where S had 2 Be at 2.12 Å and 2 Cd at 2.53 Å, and lies 0.6 Å off the site. At a charge of +1, with one unpaired electron and 43% of the atoms' spin on one Cd and one Be, it has 2 Be at 2.44 to 2.68 Å and 2 Cd at 2.77 Å, where S had 2 Be at 2.12 Å and 2 Cd at 2.53 Å, and lies 0.4 Å off the site. At a charge of +2, it has 2 Be at 2.69 Å and 2 Cd at 2.91 Å, where S had 2 Be at 2.12 Å and 2 Cd at 2.53 Å, and 2 Be atoms have moved 0.6 to 0.7 Å away from the defect's site.", "At a charge of −2 it or the atoms near it can rearrange, but the best such structure that was found misses being stable by 0.11 eV where it comes nearest: it has 2 Be at 2.33 to 2.45 Å and 4 Cd at 2.68 to 3.01 Å, where S had 2 Be at 2.12 Å and 2 Cd at 2.53 Å, and lies 0.6 Å off the site, and one Cd atom has moved 1.1 Å towards the defect's site.", "These energies put the crystal 31 meV per atom above its competing phases of other formulas, so it is taken as level with them, which narrows the chemical potentials' range or fixes them.", "At a charge of +1 the defect can capture a hole from the valence-band top, which frees 2.16 eV. The atoms then move, by 6.4 amu^½ Å in mass-weighted distance, and give 0.60 eV to phonons, so the emission peaks at 1.56 eV. Of that relaxation, 0.14 eV is the correction for the cell's size, mostly for the ions' polarisation beyond it. The motion and its forces are only those within the cell. By the forces that set off that motion, the phonons' mean energy is 40 meV, and so the Huang–Rhys factor is 15. That makes the band 0.36 eV wide at half its height in the cold, and 0.45 eV at 300 K. The two states' parabolas cross 1.0 eV up, which is the classical barrier to capture without light. Any error in HSE06's gap passes into these energies. Stiff modes rule the phonons' mean energy, and far softer ones the atoms' motion, so that Huang–Rhys factor can't be trusted. In our tests in GaN, this method's emission peaks were 0.15 to 0.9 eV too low.", "A separate search, for the crystal's doping limits, found this defect lower, with a formation energy at the valence-band top of 10.06 eV at a charge of −2, though perhaps on another site. So a stable charge or a level may be missing or wrong here.", "With the Fermi level at the valence-band top, the formation energy is 19.15 eV at a charge of −4. By these runs that charge is never stable, and in a larger cell the defect may not keep it.", "With the Fermi level less than 0.53 eV above the valence-band top its energy is below zero, so it would form until it had pushed the Fermi level back.", "The size correction reaches 1.7 eV, so the energy at a charge of −3 is less sure. Only the nearest neighbours are listed, so longer bonds may be left out. HSE06 often makes so wide a gap too narrow, by a few tenths of an eV or, in the widest, by over 2 eV, so levels may lie further from one edge or both than is given, and one just inside the true gap may be missed. The edges' error also passes into the formation energies of charged states, and of those with a shallow or localised carrier."], "on_the_method": {"known_error": "This sort of defect wasn't checked systematically, but donors' levels deeper than 0.1 eV were 0.4 eV from measured ones on average, and anion vacancies' 0.6 eV; formation energies were 0.5 eV off for Schottky and Frenkel pairs, nearly all in halides, and a like calculation of neutral oxygen vacancies was 0.8 eV off."}}, "run_times": {"this_property": ["Our DFT code, r²SCAN single point (16 atoms, 36 k-points): 12 s on 4 vCPUs (AMD EPYC).", "Our DFT code, HSE06 single point (16 atoms, 3×3×3 k-mesh): 41 s on 16 vCPUs (AMD EPYC).", "Our DFT code, r²SCAN single point with band energies (16 atoms, 64 k-points, bands at 4 k-points): 17 s on 4 vCPUs (AMD EPYC).", "Our DFT code, r²SCAN DFPT Γ-point phonons, permittivity and Born charges with their ground state (16 atoms, 36 k-points, further k-points of its own for the field's response): 2.8 min on 4 vCPUs (Intel Xeon 6975P-C).", "pydefect, finite-size charge corrections, 30 runs: 2 to 3 s each on 4 vCPUs (AMD EPYC), summing to 67 s.", "Its runs, timed or not, include those on the perfect crystal, and any on an element, but not those behind its hull of competing phases."]}}